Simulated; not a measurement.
{"formula": "YbB2", "space_group": "P6/mmm", "property": "surface energy and work function", "of": {"face": "(0 0 0 1)", "termination": "half a plane of Yb, with 2 B at 1.91 Å beneath it as cut"}, "method": {"name": "r²SCAN on a slab", "program": "dft", "known_error": "In our r²SCAN tests on four faces of Fe and Ni, work functions were 0.25 to 1.0 eV too low, and Fe's mean surface energy matched measurement; other magnets' are untested."}, "notes": ["The slab was started in the crystal's magnetic order, and no other was tried at the face.", "Its f electrons can settle in other orbitals than the crystal's, which isn't checked directly. In our tests that moved a metal's surface energy by about 0.1 J/m², and made an oxide's far too high.", "The surface stress is rough: in our test on one face of a metal, it went from 0.8 to 1.9 N/m with the mesh and the thickness.", "The moments are sizes, for each element's outermost atoms, however deep those lie. Each is within a sphere whose radius is about 0.4 of its atom's shortest bond, so a change in that bond at the face changes the value by that alone.", "The cut leaves half of one plane on each side, and a face that ends in a whole plane can have very different values.", "The cut breaks 66.1 Yb–B (2.67 Å) and 11.0 Yb–Yb (3.24 Å) bonds per nm², for the two new faces together.", "The slab is bare and stoichiometric. A learned potential (PET-OMat) chose its cut and starting positions, from which r²SCAN relaxed it. A reconstruction may have been missed, and no other thickness was tried.", "The values leave out spin–orbit coupling.", "The remaining notes are on the crystal's structure and ground state.", "r²SCAN binds trivalent Yb too weakly, by about 0.6 eV for each Yb atom beyond its usual error, and divalent YbCl₂ by 0.4, in our tests against measurement. It also puts Yb's filled 4f levels too high, which narrows the gap of a compound of divalent Yb or closes it."], "caution": "Some of these results are doubtful; see the notes after them.", "values": {"surface_energy_J_per_m2": 2.48, "work_function_eV": 2.96, "tensile_surface_stress_averaged_over_directions_N_per_m": 2.7, "outer_atoms_move_out_from_slab_middle_A": {"Yb": -0.09}, "moment_within_spheres_of_topmost_atoms_μB": {"Yb": 0.13}, "their_moment_within_spheres_in_the_crystal_μB": {"Yb": 0.39}}, "structure": {"cell": {"a": 3.237, "c": 3.822}, "sites": [["Yb", "1a", 0, 0, 0], ["B", "2d", "1/3", "2/3", 0.5]], "relaxed_in": "r²SCAN", "starting_structure": "a measured one from the Crystallography Open Database", "slab": {"atoms": 36, "thickness_A": 11.5, "surface_cell": {"a": 3.24, "b": 11.21, "gamma": 90.0}}}, "ground_state": {"method": "r²SCAN", "program": "dft", "energy_above_hull_meV_per_atom": 16, "magnetic_order": "antiferromagnetic", "kind_of_order_is_decided_in_this_method": false}, "notes_on_the_results": {"notes": ["Those differ slightly, which adds to the error of any difference between the runs, and can by itself fail a check.", "Another cut of this face gives 2.77 J/m², as the mean of its two sides.", "The remaining notes are on the crystal's structure and ground state.", "The magnetic order is undecided, since the lowest states are too close to rank with confidence. DFT often gives a metal weak moments that the real one lacks, so this one's may not be real.", "Spin–orbit coupling takes the ground state's density of states at the Fermi level from 1.57 to 2.02 per eV per atom. So large a change may come from a sharp peak, and is then unreliable.", "Spin–orbit coupling takes the ground state's largest spin moment from 0.38 to 0.20 μB."]}, "run_times": {"this_property": ["The learned potential PET-OMat, first guess at the structure, which DFT may not use (6 atoms): 8 s on 4 vCPUs (AMD EPYC).", "The learned potential PET-OMat, screening and relaxations of candidate slabs, 3 runs (at most 96 atoms): from 22 s (1 face) to 99 s (12 faces) on 16 vCPUs (AMD EPYC), summing to 2.4 min.", "r²SCAN relaxation in a fixed cell, 3 runs (spin-polarised, cell with vacuum): from 73 s (24 atoms, 60 k-points, 5 steps) to 6.9 min (36 atoms, 48 k-points, 5 steps) on 16 vCPUs (Intel Xeon), summing to 11 min.", "r²SCAN single point, 4 runs (spin-polarised): from 54 s (6 atoms, 2,871 k-points) to 8.5 min (36 atoms, 85 k-points, cell with vacuum) on 16 vCPUs (Intel Xeon), summing to 14 min.", "r²SCAN relaxation in a fixed cell, with its SCF unconverged, 2 runs (spin-polarised, cell with vacuum): 3.5 min (12 atoms, 120 k-points) and 19 min (18 atoms, 84 k-points, 3 steps) on 16 vCPUs (Intel Xeon).", "r²SCAN relaxation in a fixed cell, 2 runs (spin-polarised, cell with vacuum): 22 min (18 atoms, 84 k-points, 4 steps) and 22 min (12 atoms, 120 k-points, 5 steps) on 16 vCPUs (Intel Xeon).", "r²SCAN single point, 6 runs (spin-polarised): from 68 s (6 atoms, 2,890 k-points) to 22 min (18 atoms, 170 k-points, cell with vacuum) on 16 vCPUs (Intel Xeon), summing to 44 min.", "Together these used 37 vCPU-hours.", "These runs were for 5 cuts of its faces together."]}}